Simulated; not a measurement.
{"formula": "Ca2Co2SiC", "space_group": "Immm", "property": "electric field gradients and quadrupole couplings", "method": {"name": "r²SCAN", "program": "dft", "known_error": "In our tests on 74 crystals, 83 quadrupole couplings of various elements lay typically 10% from the measured ones, and within 25% four times in five, though small ones can be far off."}, "notes": ["The gradients are for atoms at rest. Vzz is the tensor's principal value of largest size. A coupling is the size of eQVzz/h, for the isotope's tabulated quadrupole moment Q (Stone, IAEA, INDC(NDS)-0833, 2021).", "The remaining notes are on the crystal's structure and ground state.", "r²SCAN puts the magnetic metals Cr, Fe and Co too low in energy beside many of their compounds, so one that has been made can seem unstable, most of all where that element is among its competing phases."], "caution": "Some of these results are doubtful; see the notes after them.", "values": {"sites": {"Ca": {"Vzz_1e21_V_per_m2": 2.65, "asymmetry": 0.91, "isotope": "43Ca", "quadrupole_coupling_size_MHz": 2.62, "highest_NQR_line_MHz": 0.511}, "Co": {"Vzz_1e21_V_per_m2": -5.45, "asymmetry": 0.62, "Vzz_axis": "along b (towards a neighbouring C)", "isotope": "59Co", "quadrupole_coupling_size_MHz": 55.3, "highest_NQR_line_MHz": 11.4}, "Si": {"Vzz_1e21_V_per_m2": -6.31, "asymmetry": 0.89}, "C": {"Vzz_1e21_V_per_m2": -4.38, "asymmetry": 0.11}}}, "structure": {"cell": {"a": 3.826, "b": 5.958, "c": 8.878}, "sites": [["Ca", "4i", 0, 0, 0.3107], ["Co", "4g", 0, 0.2071, 0], ["Si", "2b", 0, 0.5, 0.5], ["C", "2d", 0.5, 0, 0.5]], "relaxed_in": "r²SCAN", "starting_structure": "a calculated one, made by putting other elements into a structure from the Materials Project or the Crystallography Open Database and relaxing it with the learned potential PET-OMat"}, "ground_state": {"method": "r²SCAN", "program": "dft", "energy_above_hull_meV_per_atom": 10, "magnetic_order": "none"}, "notes_on_the_results": {"notes": ["By Löwdin's projections, Co's d orbitals hold 7.93 electrons, and dxy + dx²−y² − (dxz + dyz)/2 − dz² is +0.43, with z along the axis of Vzz. These counts move charge from anions to cations, so they compare only between sites with like neighbours, and to about 0.03 electron. A positive imbalance makes Vzz more positive, but uneven p orbitals, which aren't counted, often outweigh it.", "At Ca, Si and C, a coarser mesh of k-points may change the gradient by up to a quarter, or by 0.04 × 10²¹ V/m² where it is small.", "Where the asymmetry is near 1, Vzz's sign and axis say little."]}, "run_times": {"this_property": ["r²SCAN single point with electric field gradients (6 atoms, 4,608 k-points): 17 s on 16 vCPUs (AMD EPYC).", "r²SCAN single point with electric field gradients (6 atoms, 1,944 k-points): 26 s on 4 vCPUs (AMD EPYC).", "r²SCAN single point (6 atoms, 864 k-points): 21 s on 4 vCPUs (AMD EPYC).", "Together these used 7.7 vCPU-minutes."]}}